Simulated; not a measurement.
{"formula": "YRhSn", "space_group": "P-62m", "property": "surface energy and work function", "of": {"face": "(1 0 -1 0)", "termination": "half a plane of YRhSn, with Sn at 1.71 Å beneath it as cut"}, "method": {"name": "r²SCAN on a slab", "program": "dft", "known_error": "In our r²SCAN tests, work functions were 0.2 eV too low on average and up to 0.7 (37 faces of 16 crystals), and five elements' mean surface energies within 21% of measurement; compounds' are untested."}, "notes": ["The surface stress is rough: in our test on one face of a metal, it went from 0.8 to 1.9 N/m with the mesh and the thickness.", "The cut leaves half of one plane on each side, and a face that ends in a whole plane can have very different values.", "The cut breaks 13.9 Y–Rh (2.98 to 3.06 Å), 13.9 Y–Sn (3.30 Å) and 10.4 Rh–Sn (2.75 to 2.83 Å) bonds per nm², for the two new faces together.", "The slab is bare and stoichiometric. A learned potential (PET-OMat) chose its cut and starting positions, from which r²SCAN relaxed it. A reconstruction may have been missed, and no other thickness was tried.", "The values leave out spin–orbit coupling."], "values": {"surface_energy_J_per_m2": 1.4, "work_function_eV": 3.79, "tensile_surface_stress_averaged_over_directions_N_per_m": 1.0, "outer_atoms_move_out_from_slab_middle_A": {"Y": -0.33, "Sn": 0.04, "Rh": -0.27}}, "structure": {"cell": {"a": 7.556, "c": 3.812}, "sites": [["Y", "3f", 0.4056, 0, 0], ["Rh", "1a", 0, 0, 0], ["Rh", "2d", "1/3", "2/3", 0.5], ["Sn", "3g", 0.7383, 0, 0.5]], "relaxed_in": "r²SCAN", "starting_structure": "a calculated one from the Materials Project", "slab": {"atoms": 36, "thickness_A": 13.1, "surface_cell": {"a": 3.81, "b": 15.11, "gamma": 90.0}}}, "ground_state": {"method": "r²SCAN", "program": "dft", "energy_above_hull_meV_per_atom": 0, "magnetic_order": "none"}, "notes_on_the_results": {"notes": ["Another cut of this face gives 1.4 J/m²."]}, "run_times": {"this_property": ["The learned potential PET-OMat, first guess at the structure, which DFT may not use (9 atoms): 7 s on 4 vCPUs (Intel Xeon).", "The learned potential PET-OMat, screening and relaxations of candidate slabs, 3 runs (at most 112 atoms): from 32 s (1 face) to 3.7 min (11 faces) on 16 vCPUs (AMD EPYC), summing to 5.1 min.", "r²SCAN relaxation in a fixed cell, 4 runs (cell with vacuum): from 21 s (27 atoms, 25 k-points, 5 steps) to 2.9 min (36 atoms, 25 k-points, 7 steps) on 16 vCPUs, summing to 5.7 min.", "r²SCAN single point, 5 runs: from 34 s (27 atoms, 64 k-points, cell with vacuum) to 2.5 min (36 atoms, 60 k-points, cell with vacuum) on 16 vCPUs (Intel Xeon), summing to 6.6 min.", "r²SCAN single point, 3 runs (9 atoms): from 37 s (1,088 k-points) to 3.1 min (1,225 k-points) on 4 vCPUs (Intel Xeon), summing to 6.6 min.", "Together these used 5.1 vCPU-hours.", "These runs were for 4 cuts of its faces together."]}}